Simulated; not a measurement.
{"formula": "CaLa4N4", "space_group": "I4/m", "property": "optical response and colour of a metal", "method": {"name": "r²SCAN", "program": "dft", "known_error": "In our tests on 21 metals, its reflectance near 633 nm missed the measured one by 4 percentage points in the median, but by 19 to 28 in copper, TiN and AuAl₂, and in an earlier test by 38 in VN."}, "notes": ["The spectrum is that of independent particles, without local fields or spin–orbit coupling. The free electrons' damping isn't calculated, but taken as 0.1 eV. The transitions between bands are smeared by 0.1 eV, and their lifetimes, which would smooth peaks and dips, are left out.", "A reflectance is a flat surface's at normal incidence, and the colour is that of its mirror reflection in daylight. They and ε are means over polarisations. The film is free-standing and has that mean ε, and the sunlight is AM1.5G. The sphere is far smaller than the wavelength, and a value for a range is a mean over photon energy.", "These are the figures of the magnetic order that is given, and can change much with that order. The plasma energy and colour can be far off if the moments are false. r²SCAN misplaces the f levels of La, so the transitions from or to them are unreliable.", "The lowest plasmon is taken as the first energy at which ε₁ rises through zero with an ε₂ under 2, or under 5 if that zero is sharp. The strongest peak of energy loss can lie far higher. Over 8 eV ε₁ often grazes zero, so the plasmon can be many eV wide, and another zero could have counted. Its energy hasn't been tested against measurement.", "The remaining notes are on the crystal's structure and ground state.", "r²SCAN can give a metal moments that are too large, or that the real one lacks, and can choose the wrong order."], "caution": "The crystal's structure or ground state is in some doubt; see the notes after the results.", "values": {"unscreened_plasma_energy_of_free_electrons_eV": 2.55, "least_unscreened_plasma_energy_over_polarisations_eV": 2.29, "polarisation_of_plasmon_and_onset": "along c", "lowest_plasmon_eV": 11.31, "interband_onset_eV": null, "reflectance_percent": {"450 nm": 29, "550 nm": 23, "633 nm": 18, "650 nm": 19}, "permittivity_at_633_nm": {"ε1": 5.2, "ε2": 2.5}, "interband_ε2": {"0.5 eV": 11, "0.75 eV": 7.8, "1 eV": 3.6, "1.25 eV": 3.6, "1.5 eV": 3.5, "2 eV": 2.2, "3 eV": 7.0, "5 eV": 6.0}, "colour_CIELAB": {"L*": 55, "a*": -4, "b*": -10, "C*": 11}, "sunlight_absorbed_by_an_opaque_piece_percent": 72, "daylight_through_a_10_nm_film_percent": 68, "width_of_hyperbolic_range_eV": 0.0, "absorption_of_a_small_sphere_in_water_um2_per_um3": {"400 to 700 nm": 9.2, "700 to 1350 nm": 12}, "mean_interband_ε2_from_800_to_2500_nm": 5.4}, "structure": {"cell": {"a": 8.291, "c": 5.327}, "sites": [["Ca", "2a", 0, 0, 0], ["La", "8h", 0.184, 0.385, 0], ["N", "8h", 0.0947, 0.7019, 0]], "relaxed_in": "r²SCAN", "starting_structure": "a calculated one from the Alexandria database"}, "ground_state": {"method": "r²SCAN", "program": "dft", "energy_above_hull_meV_per_atom": 33, "magnetic_order": "ferromagnetic", "kind_of_order_is_decided_in_this_method": false}, "notes_on_the_results": {"notes": ["The free electrons' plasma energy is 2.55 eV (2.3 across c and 3.0 along c). The plasmon is given for light polarised along c, where the crystal conducts best. That polarisation's ε₁ first rises through zero at 1.17 eV, but with an ε₂ of 3.5 that is too damped to count as a plasmon. With such a loss a zero counts only if its width is under a fifth of its energy, and this one's width is 0.76 eV. The lowest zero that is sharp, or has little loss, is the plasmon at 11.31 eV.", "Up to 8 eV, the mean ε₂ of the transitions between bands has local peaks of 7.0 at 3.0 eV and 6.1 at 4.9 eV. For light polarised along c, the ε₂ of the transitions between bands is already over 1 at 0.3 eV, the lowest energy that is looked at, so no onset is given. A clear window, in which it stays under 1 just above the plasmon, is looked for only where the plasmon lies under 5 eV.", "At 633 nm, depending on the polarisation, it reflects 20% across c and 15% along c, a contrast of 5 points.", "Between 0.5 and 5 eV, a small sphere of it in water absorbs with its most prominent peak at 0.96 eV, where its cross-section for each volume is 21 μm² per μm³ and ε is −3.4 + 3.8i for the polarisation that absorbs most. By 5 eV that cross-section has risen further, to 39. The sphere's plasmon needs ε₁ near −3.5 and a small ε₂.", "From 1.03 eV to 1.17 eV, ε₁ is negative for one polarisation and positive for another, and that is the widest of several such stretches. But to count as hyperbolic it has to be larger in size than ε₂ in both, and no such range is 0.05 eV wide. Within that stretch it comes nearest at 1.08 eV, where ε is 1.1 + 4.0i across c and −1.1 + 3.5i along c.", "The remaining notes are on the crystal's structure and ground state.", "The magnetic order is undecided, since a rougher run with opposed spins, which are slight within the atomic spheres, ended near or below parallel spins and wasn't followed up."]}, "run_times": {"this_property": ["r²SCAN single point with independent-particle optics (9 atoms, 500 k-points, 250-point k-mesh for the optics, 145 bands, k·p interpolation between the k-points, spin-polarised): 49 s on 16 vCPUs (AMD EPYC)."]}}